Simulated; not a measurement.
{"material": "amorphous Nb₀.₆Si₀.₄O₂.₃ on GaN", "family": "amorphous insulators on GaN and silicon carbide", "design": {"channel": "GaN", "host": "Nb", "guest": "Si", "share": 0.4, "nitrogen": 0}, "what": "one cell of amorphous Nb₀.₆Si₀.₄O₂.₃", "formula": "Nb18O69Si12", "method": "Quenched from the melt with the learned potential PET-MAD, which also gave the vibrations, and relaxed with its cell in r²SCAN (our DFT code). The gap with vibrations is from one snapshot, so its difference from the gap at rest is noisy. A gap is at Γ. It passes over one filled level for every 20 anions, and up to as many empty ones that are spread over fewer than ten atoms. The number of empty levels that are passed over is 3 in r²SCAN, 3 in HSE06, and in dielectric-dependent PBE0 3 at rest and 2 in the snapshot. So those four gaps may not all end on the same level. With 2 empty levels passed over in each, and the same filled ones, the gaps would be 3.81, 4.90, 6.30 and 5.81 eV. Our DFT code is version 0.2.0, and VASP is version 6.6.1, in our patched build r10. PET-MAD gives forces in two ways, as the gradient of its energy and by a quicker direct prediction, which needn't agree with it. This cell was quenched with the gradient, and the glasses in the method's own check against measurements with the direct forces. The optical permittivity is from r²SCAN in VASP.", "check_against_measurements": {"summary": "Barriers for holes were compared with 18 photoemission values from three groups, mostly of simple oxides on GaN. A change of insulator within one group's values was 0.63 eV off, against 1.03 eV for predicting no change, but among the metal oxides alone it was hardly better than predicting no change. Barriers for electrons failed the same check (1.6 eV off, no better than no change), and oxynitrides, the interface's own dipole and the other properties are unchecked.", "properties": {"barrier for holes": {"bar": "missed, with an error in a change of 0.63 eV, where 0.5 was allowed and predicting no change gives 1.03", "least_change_taken_as_resolved": "0.65 eV"}}, "failed": {"barrier for electrons": "an error in a change of 1.63 eV, against a bar of 0.50 and 1.60 for predicting no change"}}, "known_limit": "Against 12 measured cases on GaN and SiC, ten of this method's conduction edges were within about 0.8 eV, as often high as low. MgO's was about 3 eV too low, and that of an oxide of Al and Ti 1.5 eV too high. So a change in the barrier for electrons between insulators was no better than predicting none.", "caveats": ["By our own rule, a cell is partly crystallised if its cations' strongest Bragg peak is over half a perfect crystal's. Glassy ones have 0.15 to 0.4 of it, and some lie between.", "The hybrid's gaps of these glasses can miss those of real films by about 2 eV either way. Silica's is 9.9 eV against a measured 8.9 (Afanas'ev and Stesmans, 2000), and MgO's barriers on GaN are 2.3 eV for holes and 0.1 for electrons, against a measured 1.2 and 2.8 (Supardan and colleagues, 2019)."], "quench_ps": 13.8, "partly_crystallised": false, "density_g_cm3": 3.063, "optical_permittivity_zz": 3.162, "gap_ev": {"r2scan": 3.899, "hse06": 4.991, "dielectric_dependent_pbe0": 6.389, "dielectric_dependent_pbe0_with_vibrations": 5.814}, "cations": {"Nb": {"anions_around": 5.333, "median_bond_angstrom": 1.929}, "Si": {"anions_around": 4.0, "median_bond_angstrom": 1.622}}, "largest_force_left_ev_angstrom": 0.054, "structure_from_learned_potential": {"lattice_angstrom": [[11.97, 0.0, 0.0], [0.0, 11.97, 0.0], [0.0, 0.0, 11.97]], "sites_fractional": [["O", 0.8565, 0.6037, 0.6504], ["Nb", 0.2041, 0.8291, 0.3777], ["Nb", 0.6361, 0.857, 0.5639], ["Nb", 0.0261, 0.0425, 0.994], ["O", 0.4813, 0.8323, 0.048], ["O", 0.7156, 0.0799, 0.7265], ["O", 0.0799, 0.7514, 0.4426], ["Nb", 0.5712, 0.7367, 0.1423], ["Nb", 0.8158, 0.8771, 0.3189], ["O", 0.7864, 0.595, 0.0038], ["O", 0.8736, 0.058, 0.0308], ["O", 0.9048, 0.3199, 0.3727], ["Nb", 0.0382, 0.9373, 0.7661], ["Si", 0.149, 0.2948, 0.0087], ["O", 0.4455, 0.1903, 0.988], ["O", 0.5414, 0.1977, 0.7631], ["O", 0.7367, 0.7553, 0.1617], ["O", 0.3875, 0.0208, 0.6669], ["Si", 0.8526, 0.7286, 0.7028], ["O", 0.0365, 0.2161, 0.0242], ["Si", 0.2677, 0.9968, 0.6037], ["Nb", 0.8601, 0.6528, 0.1303], ["O", 0.7374, 0.3056, 0.6838], ["O", 0.6733, 0.5048, 0.8172], ["O", 0.2309, 0.1193, 0.5579], ["O", 0.0107, 0.8979, 0.9201], ["O", 0.5781, 0.5595, 0.3552], ["O", 0.0661, 0.5676, 0.3162], ["O", 0.0789, 0.0768, 0.852], ["Nb", 0.8497, 0.3523, 0.2279], ["O", 0.1992, 0.5733, 0.1411], ["O", 0.5486, 0.6058, 0.0924], ["Si", 0.8552, 0.5319, 0.5373], ["O", 0.3541, 0.3189, 0.5321], ["O", 0.7084, 0.3876, 0.2956], ["O", 0.8937, 0.2307, 0.8304], ["O", 0.6932, 0.8407, 0.4071], ["Nb", 0.1452, 0.4504, 0.2333], ["O", 0.8485, 0.3604, 0.0532], ["O", 0.2535, 0.1599, 0.3399], ["O", 0.2401, 0.2203, 0.9423], ["O", 0.4177, 0.5314, 0.5053], ["Si", 0.9987, 0.6702, 0.3701], ["O", 0.9345, 0.0291, 0.6963], ["O", 0.5574, 0.3679, 0.4586], ["O", 0.7716, 0.8058, 0.626], ["Nb", 0.5395, 0.0352, 0.7053], ["O", 0.5027, 0.4073, 0.6697], ["O", 0.2032, 0.3476, 0.1184], ["Nb", 0.4617, 0.6594, 0.4154], ["O", 0.6521, 0.2988, 0.9091], ["O", 0.8195, 0.1998, 0.1959], ["Si", 0.7806, 0.5691, 0.8702], ["O", 0.0875, 0.391, 0.9314], ["O", 0.5044, 0.7454, 0.2818], ["O", 0.2744, 0.9045, 0.5053], ["O", 0.117, 0.0084, 0.1147], ["O", 0.7337, 0.4904, 0.496], ["O", 0.7982, 0.6955, 0.8228], ["Nb", 0.2304, 0.2502, 0.462], ["O", 0.3647, 0.7945, 0.8369], ["O", 0.2216, 0.7653, 0.0288], ["O", 0.5232, 0.7506, 0.5251], ["O", 0.3151, 0.9192, 0.265], ["O", 0.6018, 0.0104, 0.5527], ["Si", 0.1468, 0.6969, 0.1207], ["Si", 0.4569, 0.4071, 0.5415], ["Si", 0.3235, 0.1312, 1.0], ["O", 0.3155, 0.0072, 0.9452], ["O", 0.124, 0.9667, 0.3451], ["Nb", 0.345, 0.8485, 0.9666], ["O", 0.5549, 0.0153, 0.8681], ["O", 0.8489, 0.5297, 0.2122], ["Nb", 0.6232, 0.359, 0.7627], ["O", 0.5709, 0.8777, 0.7081], ["Nb", 0.9335, 0.3491, 0.9293], ["O", 0.8956, 0.9509, 0.4105], ["Nb", 0.582, 0.1557, 0.9305], ["O", 0.1773, 0.9443, 0.6934], ["O", 0.0124, 0.6803, 0.0849], ["Nb", 0.8386, 0.1592, 0.6991], ["O", 0.9683, 0.7974, 0.7179], ["O", 0.3062, 0.1208, 0.1309], ["O", 0.9325, 0.4241, 0.5625], ["O", 0.7699, 0.9849, 0.2089], ["O", 0.8833, 0.4777, 0.8538], ["O", 0.9026, 0.6171, 0.4466], ["Si", 0.9508, 0.3073, 0.4973], ["O", 0.9192, 0.7452, 0.2818], ["O", 0.0825, 0.2808, 0.504], ["O", 0.8849, 0.2045, 0.5554], ["Si", 0.782, 0.09, 0.1263], ["Si", 0.6463, 0.4516, 0.3979], ["Nb", 0.2236, 0.0351, 0.241], ["O", 0.3161, 0.7064, 0.3896], ["O", 0.1513, 0.7682, 0.2346], ["O", 0.668, 0.1133, 0.0573], ["O", 0.0078, 0.3839, 0.2014], ["O", 0.2173, 0.3822, 0.353]]}, "structure_after_r2scan": {"lattice_angstrom": [[11.624, -0.477, -0.193], [-0.477, 11.566, -0.097], [-0.193, -0.097, 12.58]], "sites_fractional": [["O", 0.8568, 0.5823, 0.6498], ["Nb", 0.2149, 0.8442, 0.3713], ["Nb", 0.6814, 0.878, 0.5635], ["Nb", 0.0224, 0.0223, 0.0066], ["O", 0.4887, 0.8449, 0.0376], ["O", 0.6931, 0.0854, 0.7968], ["O", 0.0841, 0.7628, 0.4325], ["Nb", 0.5774, 0.7567, 0.1334], ["Nb", 0.8113, 0.8726, 0.289], ["O", 0.7797, 0.5941, 0.0063], ["O", 0.8692, 0.0097, 0.0573], ["O", 0.8556, 0.2801, 0.3839], ["Nb", 0.0392, 0.9437, 0.7737], ["Si", 0.1342, 0.292, 0.022], ["O", 0.4603, 0.2022, 0.9769], ["O", 0.5258, 0.2129, 0.7698], ["O", 0.751, 0.7548, 0.1579], ["O", 0.3954, 0.0293, 0.6534], ["Si", 0.8616, 0.7082, 0.7081], ["O", 0.0203, 0.1979, 0.0256], ["Si", 0.2659, 0.0084, 0.5998], ["Nb", 0.863, 0.6389, 0.1333], ["O", 0.7322, 0.2917, 0.6804], ["O", 0.6555, 0.4992, 0.8291], ["O", 0.2331, 0.1304, 0.5492], ["O", 0.0196, 0.8837, 0.9209], ["O", 0.5877, 0.5715, 0.3487], ["O", 0.0579, 0.567, 0.3189], ["O", 0.0666, 0.0766, 0.8637], ["Nb", 0.8321, 0.3283, 0.2386], ["O", 0.2031, 0.5735, 0.1567], ["O", 0.5399, 0.6174, 0.0935], ["Si", 0.8544, 0.5215, 0.5331], ["O", 0.3316, 0.3557, 0.5426], ["O", 0.6874, 0.3777, 0.2905], ["O", 0.8941, 0.2186, 0.821], ["O", 0.7617, 0.8866, 0.4319], ["Nb", 0.1395, 0.4497, 0.2459], ["O", 0.8454, 0.3395, 0.0653], ["O", 0.2802, 0.1828, 0.3406], ["O", 0.239, 0.2366, 0.9635], ["O", 0.4389, 0.5642, 0.5051], ["Si", 0.9939, 0.6695, 0.3715], ["O", 0.9072, 0.0073, 0.7133], ["O", 0.5264, 0.3744, 0.4392], ["O", 0.7765, 0.7849, 0.6361], ["Nb", 0.5396, 0.0129, 0.7223], ["O", 0.5246, 0.4198, 0.6464], ["O", 0.1797, 0.3394, 0.1371], ["Nb", 0.4794, 0.6815, 0.4014], ["O", 0.6899, 0.2922, 0.8985], ["O", 0.7973, 0.1714, 0.196], ["Si", 0.7736, 0.5611, 0.8801], ["O", 0.0701, 0.3896, 0.9535], ["O", 0.5294, 0.7666, 0.2722], ["O", 0.2703, 0.9112, 0.5072], ["O", 0.1279, 0.0127, 0.1173], ["O", 0.7278, 0.4754, 0.4867], ["O", 0.8075, 0.6828, 0.8228], ["Nb", 0.2274, 0.2594, 0.4569], ["O", 0.3382, 0.8054, 0.8376], ["O", 0.2314, 0.7662, 0.0384], ["O", 0.5541, 0.7953, 0.491], ["O", 0.3377, 0.9425, 0.2719], ["O", 0.68, 0.0375, 0.6032], ["Si", 0.156, 0.698, 0.1281], ["Si", 0.4551, 0.4305, 0.5339], ["Si", 0.332, 0.1494, 0.0059], ["O", 0.2993, 0.0195, 0.9559], ["O", 0.1414, 0.9823, 0.3381], ["Nb", 0.3448, 0.8622, 0.9636], ["O", 0.5056, 0.004, 0.8636], ["O", 0.8448, 0.5093, 0.2066], ["Nb", 0.6178, 0.3523, 0.7507], ["O", 0.5688, 0.8662, 0.6856], ["Nb", 0.9104, 0.3344, 0.9379], ["O", 0.9215, 0.9764, 0.279], ["Nb", 0.5967, 0.1575, 0.9187], ["O", 0.1705, 0.9685, 0.6882], ["O", 0.0168, 0.6716, 0.0912], ["Nb", 0.8193, 0.1423, 0.7039], ["O", 0.9817, 0.7866, 0.722], ["O", 0.3325, 0.1396, 0.1331], ["O", 0.9366, 0.4164, 0.5422], ["O", 0.7041, 0.955, 0.197], ["O", 0.8723, 0.4685, 0.8676], ["O", 0.9015, 0.6213, 0.455], ["Si", 0.9353, 0.2873, 0.4905], ["O", 0.9125, 0.7329, 0.2822], ["O", 0.0679, 0.2655, 0.4648], ["O", 0.8935, 0.1921, 0.5775], ["Si", 0.763, 0.0571, 0.1237], ["Si", 0.6347, 0.4497, 0.3866], ["Nb", 0.2467, 0.0549, 0.2396], ["O", 0.3312, 0.723, 0.3771], ["O", 0.1589, 0.7777, 0.2336], ["O", 0.6685, 0.09, 0.0344], ["O", 0.9937, 0.3571, 0.2409], ["O", 0.2273, 0.402, 0.3556]]}, "run_times": ["r²SCAN and HSE06 on the channel's crystal in our DFT code (4 atoms): 11 s on 16 vCPUs (Intel Xeon).", "melt and quench of the insulator on the channel with PET-MAD, 10 runs (286 atoms): 634 to 1,940 s each on 16 vCPUs (AMD EPYC, Intel Xeon).", "r²SCAN relaxation of the stack in our DFT code, 10 runs (376 atoms): 416 to 824 s each on 16 vCPUs (AMD EPYC, Intel Xeon).", "melt, quench and vibrations of the glass with PET-MAD, on its energy's gradient, 6 runs (99 atoms): 3,130 to 3,443 s each on 4 vCPUs (AMD EPYC).", "r²SCAN relaxation of the glass in our DFT code, 6 runs (99 atoms): 164 to 548 s each on 16 vCPUs (AMD EPYC, Intel Xeon).", "levels of the glass in our DFT code, once with HSE06 and twice with dielectric-dependent PBE0, 6 runs (99 atoms): 202 to 544 s each on 16 vCPUs (AMD EPYC, Intel Xeon)."]}